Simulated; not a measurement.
{"formula": "VCl3", "space_group": "R-3", "property": "relaxed structure and ground state", "method": {"name": "PBEsol", "program": "VASP 6.6.1", "in_general": "The crystal is relaxed with density functional theory in VASP, a plane-wave PAW code, using PBEsol, a GGA functional, with spin. DFT starts from a learned potential's guess (PET-MAD or PET-OMat) where that lies near the starting structure, and from the starting structure too where the guess goes far. A few collinear magnetic orders are tried wherever a moment survives, and the relaxation keeps the starting symmetry unless such an order lowers it. All this is at 0 K, for perfectly ordered crystals, without zero-point energy, spin–orbit coupling, a Hubbard U or long-range dispersion forces. VASP gives the energies, forces and stresses, and our own optimiser moves the atoms and the cell, with the stress corrected for the finite cutoff.", "caveats": ["The ground state's runs didn't search the filling of the open d or f shell, so a state of lower energy, perhaps with a gap, may have been missed."]}, "caution": "Some of these results are doubtful; see the notes after them.", "structure": {"cell": {"a": 5.911, "c": 18.275}, "sites": [["V", "6c", 0, 0, 0.1667], ["Cl", "18f", 0, 0.35, 0.4261]], "relaxed_in": "PBEsol", "starting_structure": "a measured one from the Crystallography Open Database", "before_relaxation": {"space_group": "R-3", "cell": {"a": 6.012, "c": 17.34}, "sites": [["V", "6c", 0, 0, 0.1667], ["Cl", "18f", 0, 0.3333, 0.422]]}}, "values": {"volume_Å3_per_atom": 23.04, "density_g_per_cm3": 2.83, "formation_energy_eV_per_atom": -1.305, "band_gap_eV": 0.0, "magnetic_order": "ferromagnetic", "net_spin_moment_μB_per_formula_unit": 2.0, "largest_atomic_spin_moment_μB": 1.66}, "measured": ["Measured at an unlisted temperature: a = 6.012 Å and c = 17.340 Å (Klemm and Krose, Zeitschrift für anorganische und allgemeine Chemie 253, 218, 1947; COD 1536707). Cells that old were often given in kX units, and so may be 0.2% too short. The relaxed volume is 1.9% larger. In the measured cell, the relaxed fractional coordinates put every atom within 0.13 Å of its measured place. One V atom's 6 nearest Cl in the measured crystal lie at a mean of 2.42 Å, and in the relaxed one the same atoms lie at a mean of 2.35 Å. Either the calculation or the measurement may be at fault, since published coordinates are often much less sure than the cell."], "notes_on_the_results": {"notes": ["Relaxed VCl₃: space group R-3, 8 atoms in the primitive cell, 23.04 Å³ per atom, 2.83 g/cm³", "Neighbours: V has 6 Cl at 2.35 Å [VCl₆ octahedron]. Cl has 2 V at 2.35 Å (93° apart). The shortest V–V distance is 3.41 Å.", "The strongest bonds, judged by their lengths, form layers, and the shortest contact between those is Cl–Cl at 3.90 Å.", "DFT ends in this structure both from the starting structure and from a learned potential's guess.", "Formation energy: −1.305 eV per atom, from bcc V (space group Im-3m) and Cl₂ molecules.", "Magnetism: undecided, since the lowest states are too close to rank with confidence. One has opposed spins and no net moment, and the results here are for another, which is ferromagnetic, with a net moment of 2.00 μB per formula unit (μ₀M = 0.253 T). The moments within atomic spheres, whose radii are about 0.4 of each atom's shortest bond and so grow with it, are V 1.66 μB.", "This is the lowest state found from 14 collinear starts. On the structure relaxed from parallel spins, rougher runs with fewer k-points give the states these energies in meV per V, by the share of V–V pairs that are opposed: parallel, 0; none at 3.41 Å, all at 6.10 Å and none at 6.83 Å, +3.0; 1/3 at 3.41 Å, all at 6.10 Å and 2/3 at 6.83 Å, +37; 1/3 at 3.41 Å, none at 6.10 Å and all at 6.83 Å, +39; all at 3.41 Å, all at 6.10 Å and all at 6.83 Å, +125. With each relaxed and with the full k-points, the best other state lies 2.9 meV per V higher. The list leaves out further states, from +40 up.", "The V ions lie on a symmetry axis with their d level partly filled. Uniform strains that split it led to no clearly lower state, but no run started from a Jahn–Teller distortion that alternates from ion to ion. So PBEsol could have missed a gap that needs such a distortion, or an order of the orbitals or charges.", "Band gap (PBEsol): none, so it is a metal. The density of states at the Fermi level, averaged over about 0.1 eV, is 0.93 per eV per atom. Its spin polarisation is 100%, in favour of the majority spin. It is a half-metal: the minority spin has a gap of 3.12 eV, with the Fermi level 2.05 eV above the gap's lower edge."]}, "run_times": {"this_calculation": ["VASP, PBEsol single point, 13 runs (8 atoms, light settings): from 17 s (81 k-points) to 88 s (4×4×4 k-mesh, spin-polarised) on 16 vCPUs, summing to 9.8 min.", "VASP, PBEsol single point, 7 runs (spin-polarised, light settings): from 51 s (16 atoms, 49 k-points) to 9.2 min (32 atoms, 32 k-points) on 32 vCPUs, summing to 20 min.", "The learned potential PET-OMat, finite-difference Hessian to precondition DFT's relaxation, 6 runs: from 8 s (8 atoms) to 11 s (16 atoms) on 4 vCPUs (AMD EPYC), summing to 60 s.", "VASP, PBEsol relaxation, 4 runs (8 atoms, spin-polarised): from 3.4 min (245 k-points, 3 steps) to 8.3 min (100 k-points, 10 steps) on 16 vCPUs (AMD EPYC), summing to 22 min.", "VASP, PBEsol relaxation, 3 runs (16 atoms, spin-polarised): from 17 min (196 k-points, 4 steps) to 27 min (75 k-points, 8 steps) on 32 vCPUs (AMD EPYC), summing to 64 min.", "VASP, PBEsol single point with band energies (8 atoms, 392 k-points, bands at 203 k-points, spin-polarised): 5.2 min on 16 vCPUs (AMD EPYC).", "Together these used 55 vCPU-hours."]}}